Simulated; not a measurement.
{"formula": "Mg2MnF6", "space_group": "P4_2/mnm", "property": "magnetocrystalline anisotropy and orbital moments", "method": {"name": "r²SCAN with spin–orbit coupling, in the projected form, by second variation, without the spins' canting", "program": "dft", "known_error": "On insulators with first-row d³ or high-spin d⁵ ions in our tests, it missed the measured anisotropy by up to 0.35 meV per magnetic atom. On eight of those in the DFT code, second variation missed by up to 0.13 meV, which was half of that crystal's measured value, and gave the wrong sign for one with a tiny anisotropy. r²SCAN has no unique form for spins that can tilt. On 60 random magnets with small cells, in the DFT code but with older PAW data and coarser k-meshes, the spin–orbit part in its multicollinear form, which we trust less, differed from the projected form's by a median of 21%, and had the other sign for 6."}, "notes": ["These values belong to the calculated collinear order, which may well not be the real one, and another order would have others.", "The anisotropy is for 0 K, and includes the dipolar energy.", "An element's sites are numbered as they come in the structure.", "The remaining notes are on the crystal's structure and ground state.", "In our tests on five chlorides and bromides, the gap in r²SCAN with a U was up to 1.5 eV too narrow. We have tested no fluoride, whose gap may be several eV too narrow.", "r²SCAN+U can choose the wrong magnetic order, or give one to a crystal that really has none."], "caution": "Some of these results are doubtful; see the notes after them.", "values": {"anisotropy_constant_MJ_per_m3": -0.0072, "anisotropy_energy_meV_per_magnetic_atom": -0.0047, "easy_plane_at_right_angles_to": "c", "direction_is_clear_of_the_known_error": false, "spin_magnetisation_T": 0.56}, "structure": {"cell": {"a": 4.717, "c": 9.39}, "sites": [["Mg", "4e", 0, 0, 0.3328], ["Mn", "2a", 0, 0, 0], ["F", "4f", 0.3135, 0.3135, 0], ["F", "8j", 0.2979, 0.2979, 0.3244]], "relaxed_in": "r²SCAN+U (U = 1.7 eV on Mn)", "starting_structure": "a guess, made by putting other elements into a known structure and scaling its cell"}, "ground_state": {"method": "r²SCAN+U", "program": "dft", "energy_above_hull_meV_per_atom": 7, "magnetic_order": "ferromagnetic", "kind_of_order_is_decided_in_this_method": false}, "notes_on_the_results": {"notes": ["Spin–orbit coupling is added to the collinear state by second variation. In r²SCAN the spin moments within atomic spheres are Mn 4.24, F1 0.03, F2 0.03 μB. This calculation leaves out the U, so its moments and gap differ from the ground state's. Without spin–orbit coupling, and on a rough k-mesh, the gap is about 3.6 eV.", "The spins come out lying in the plane at right angles to c. Along c they cost 0.0047 meV per magnetic atom more, so K = −0.0072 MJ/m³. K is less than semilocal functionals usually miss by in an insulator, so which direction is easier isn't settled.", "In meV per magnetic atom, the energy along a less that along c is made of +0.0024 from spin–orbit coupling in second variation and −0.0070 from the dipolar fields between the atoms (without a sample's shape). Half the change in each element's spin–orbit energy is Mg +0.0001, Mn +0.0051, F −0.0027. That splits what two elements cause together equally between them, and would add up to the first part if second order were exact.", "Orbital moments projected on orthogonalised (Löwdin) atomic orbitals are all under 0.002 μB.", "The anisotropy field 2|K|/M would be 0.0324 T, but no field, magnetic hardness or energy product is given as a value, since K's sign isn't settled.", "The dipolar part is summed over the spin density of the run without spin–orbit coupling. It leaves out each atom's field on itself, taking an atom to be all the points that lie nearest to it. With touching spheres as the atoms, it would be −0.0132 meV per magnetic atom, in place of −0.0070.", "In its projected form, r²SCAN sees the spin density only along the direction that is being tested, so a tilt of the spins away from that direction has no exchange field. Symmetry lets the spins cant when they lie along some of these directions. The projected form leaves out the energy of that canting, which can exceed the whole anisotropy, and reverse its sign. Second variation in the multicollinear form, which includes canting but can also give an ion a false anisotropy, above all one of spin ½, would make the whole energy along a less that along c +0.0018 meV per magnetic atom, in place of −0.0047, and c the easiest direction.", "The finest k-mesh has 600 points, with a smearing of 0.05 eV. The directions are compared by their free energies at that smearing. The PAW data and the cutoff, of 627 eV, are the defaults of the DFT code.", "The remaining notes are on the crystal's structure and ground state.", "The magnetic order is undecided, since the lowest states are too close to rank with confidence.", "The gap depends on the order: in r²SCAN+U and on the same k-points, another state, with opposed spins and no net moment, has a gap that is 0.37 eV wider."]}, "run_times": {"this_property": ["r²SCAN single point (18 atoms, 75 k-points, spin-polarised): 16 s on 4 vCPUs (Intel Xeon).", "NumPy and SciPy, dipolar sum over the spin density: 14 s on 4 vCPUs (Intel Xeon).", "r²SCAN single point with force-theorem magnetic anisotropy, continued from the converged state, 2 runs (18 atoms, 75 k-points, 600-point k-mesh for the non-self-consistent bands, spin-polarised): 2.4 to 3.1 min each on 4 vCPUs (Intel Xeon).", "Together these used 24 vCPU-minutes."]}}